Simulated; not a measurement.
{"material": "amorphous SiO₂/largely crystalline HfO₂ with an oxide layer of 75% Dy and 25% Ti", "family": "dipole layers between amorphous silica and largely crystalline hafnia", "design": {"dopant": "Dy", "codopant": "Ti", "share": 25}, "added_cations_1e14_per_cm2": {"Dy": 5.44, "Ti": 1.81}, "method": "Learned potentials made this structure. NEP89 quenched the two films, and PET-MAD relaxed them, and then, with every mass set to 25 u, melted the middle of the stack at 5000 K, held it at 3200 K for 4.5 ps, cooled it to 1400 K in 9 ps and then to 100 K, and relaxed it. r²SCAN in our DFT code at 500 eV (PAW, Γ point, dipole correction) then relaxed it for up to 12 steps, towards 0.12 eV/Å. Atoms tagged 0 stayed where the potentials put them, and those tagged 2 moved as one body. The undoped stacks' and crystalline oxides' values were calculated beforehand in our DFT code, with the same PAW files. A threshold shift is the vacuum step of a blank, which is the same stack with a layer of HfO₂, less this stack's. The learned potential is poor for open 4f shells, so it melted Y in place of Dy, and only the DFT relaxation tells the two apart. There Dy is trivalent, with its 4f electrons held in the core, so their levels are left out of the gap.", "check_against_measurements": "This method missed its check: for six elements, differences between mean shifts were 0.32 V off, where 0.25 was allowed and predicting no change gives 0.44. That supports a large change's direction, and not its size. The other quantities are unchecked. Measured with Dy alone, in other stacks: about −0.25 V from a 1 nm cap, of which an unknown share reached the interface (Van Elshocht et al., Journal of Vacuum Science and Technology B 27, 209, 2009). Measured with Ti alone, in other stacks: about +0.25 V for 1 nm of its oxide (Maeng et al., Applied Physics Letters 96, 082905, 2010).", "limits": "There is no silicon channel, gate metal or fixed charge, and the layer was put at the interface by hand. The potentials have no explicit long-range electrostatics. PET-MAD's energies favour large dipoles more than r²SCAN's do, so it probably exaggerates differences between layers. The slab's free faces can set its gap. The melt's height is fixed by an assumed volume for each oxide, which the added thickness mostly repeats.", "note": "This is one small glass. Its step scatters from glass to glass by 0.6 to 1.2 V, depending on the layer, so only the mean of many is a prediction. A state's shares are as our DFT code divides it among the atoms, and another division would give other shares.", "caution": "Some of these results are doubtful; see the notes after them.", "zero_of_the_shifts": "The blank only adds HfO₂ to HfO₂, which should shift nothing, yet its vacuum step lies 0.26 ± 0.05 V from that of the stack with no layer, for an unknown cause. So the zero of these shifts is unsure by about that much, and those from the blank were mostly more negative than the measured ones. This layer's mean shift is negative from the blank and positive from the stack with no layer, so the calculation doesn't show which way it moves a threshold.", "threshold_shift_of_all_cells_V": {"mean": -0.188, "standard_error": 0.069, "cells": 127, "mean_from_the_stack_with_no_layer": 0.077}, "r2SCAN": {"vacuum_step_hafnia_less_silica_eV": -1.952, "slab_gap_eV": 2.872, "highest_filled_state_shares": {"O": 0.95, "Si": 0.05, "Hf": 0.0, "Dy": 0.01, "Ti": 0.0}, "lowest_empty_state_shares": {"O": 0.23, "Si": 0.01, "Hf": 0.05, "Dy": 0.02, "Ti": 0.7}, "threshold_shift_V": 0.123, "largest_force_left_eV_per_angstrom": 0.106, "dopants": {"Dy": {"effective_coordination_number": 5.14, "oxygen_bond_angstrom": 2.248, "share_of_its_oxygens_on_Si": 0.54, "share_of_its_oxygens_on_Hf": 0.54}, "Ti": {"effective_coordination_number": 3.94, "oxygen_bond_angstrom": 1.828, "share_of_its_oxygens_on_Si": 0.38, "share_of_its_oxygens_on_Hf": 0.5}}, "Si_O_Si_bridges": 37, "oxygens_on_one_Si": 22, "O_O_bonds": 0}, "structure_from_the_learned_potentials": {"cell_angstrom": [10.5, 10.5, 29.0], "elements": "O O Si O O Si O O O O Si Si O Si O O Si Si Si O Si O O O Si Si O O O O Si Si O O O O Si O O O O O Si O Si Si O Si O O O O Si O O O O O O O O Si O Si Si Si O O Si O O O O O Hf O O O O O O Hf Hf Hf Hf O Hf Hf O O O O O O O Hf O Hf O O O O O O Hf O Hf Hf O O Hf O Hf O O O O O Hf Hf Hf O O Hf O O O Hf O O O Hf Hf O O Hf O O O O Hf Hf O O O Dy Ti O O Dy O Dy O O Dy O Dy O O O O O O Dy Ti", "tags": "100111001101111001110010100101000110100000010100001100010110011111110101211221212111122111112222212112211222112221221111111122221112212212112222111111111111111111111", "positions_angstrom": [[8.717, 7.945, 11.816], [4.109, 6.675, 7.31], [1.584, 4.051, 7.834], [1.581, 9.574, 15.501], [2.342, 6.691, 11.1], [1.739, 5.182, 10.978], [2.352, 7.379, 5.557], [8.678, 5.124, 7.451], [2.594, 4.191, 11.999], [8.991, 3.459, 9.538], [1.629, 8.667, 6.278], [7.654, 6.845, 12.202], [9.869, 9.906, 12.908], [1.566, 9.342, 9.236], [5.312, 10.343, 11.826], [1.655, 8.47, 7.904], [7.398, 9.168, 8.367], [9.25, 9.7, 14.338], [8.124, 2.922, 10.787], [2.57, 3.568, 15.663], [3.836, 0.393, 6.136], [2.869, 3.189, 7.366], [9.634, 8.213, 14.97], [0.127, 3.354, 7.67], [2.078, 3.088, 17.124], [7.943, 5.652, 6.087], [7.91, 9.407, 5.267], [0.44, 8.88, 10.198], [6.96, 10.434, 7.447], [3.214, 9.39, 9.795], [5.672, 6.67, 7.73], [6.789, 10.482, 5.826], [5.194, 10.15, 5.585], [1.652, 0.461, 8.91], [3.384, 0.772, 13.288], [5.534, 3.272, 6.492], [4.042, 8.985, 17.588], [0.074, 8.82, 5.79], [6.182, 8.06, 8.426], [6.534, 6.389, 6.399], [7.602, 4.289, 5.214], [2.514, 9.981, 5.884], [3.943, 3.288, 6.136], [3.704, 1.394, 10.453], [9.007, 8.393, 5.992], [4.334, 1.123, 11.975], [3.984, 0.674, 7.741], [2.973, 6.073, 6.304], [8.116, 2.613, 7.117], [3.692, 1.853, 5.382], [10.266, 4.239, 14.217], [1.685, 4.492, 9.486], [9.042, 3.619, 7.965], [3.614, 4.779, 5.482], [7.008, 1.477, 5.181], [4.467, 4.776, 13.834], [8.846, 6.849, 5.44], [0.25, 5.404, 11.776], [6.644, 3.544, 10.461], [8.65, 8.45, 7.591], [5.913, 5.393, 8.698], [3.268, 0.498, 9.192], [7.997, 1.398, 11.016], [9.633, 4.699, 12.844], [4.186, 4.138, 12.319], [6.158, 5.043, 10.255], [7.203, 6.106, 10.835], [4.832, 5.183, 11.224], [7.038, 2.917, 5.951], [7.7, 9.495, 9.835], [1.665, 5.462, 7.056], [4.82, 2.655, 12.346], [0.429, 5.924, 23.812], [6.822, 5.567, 19.989], [7.792, 0.197, 19.743], [8.069, 7.665, 21.803], [5.348, 0.669, 21.999], [9.533, 0.376, 15.409], [8.113, 2.413, 23.758], [1.198, 10.212, 19.1], [0.423, 2.424, 23.817], [3.233, 6.262, 18.476], [8.329, 7.249, 16.777], [6.083, 8.471, 14.86], [7.442, 4.071, 19.017], [0.422, 9.426, 23.819], [6.821, 4.164, 23.385], [6.21, 7.409, 19.848], [2.64, 8.006, 17.46], [8.851, 3.543, 12.083], [0.609, 2.456, 16.926], [2.97, 1.949, 17.829], [8.069, 4.162, 21.8], [8.113, 9.41, 23.764], [5.348, 4.169, 21.995], [1.571, 7.675, 23.39], [0.098, 0.672, 22.001], [10.111, 7.751, 19.476], [2.819, 7.68, 21.803], [5.79, 1.017, 16.827], [7.538, 9.928, 14.19], [8.069, 0.661, 21.805], [5.348, 7.672, 21.997], [7.757, 5.168, 17.243], [2.314, 1.113, 19.8], [0.096, 7.674, 22.003], [4.233, 2.42, 22.284], [6.819, 7.665, 23.388], [1.38, 6.504, 19.288], [4.306, 6.2, 20.107], [1.569, 0.674, 23.393], [8.118, 5.909, 23.758], [9.484, 2.419, 22.287], [4.094, 2.161, 20.193], [5.672, 2.418, 23.812], [2.864, 9.426, 23.763], [1.021, 2.546, 20.093], [9.466, 3.791, 18.735], [0.556, 4.46, 19.694], [0.904, 7.683, 16.066], [7.608, 0.741, 16.214], [8.645, 0.591, 17.929], [2.051, 4.407, 18.134], [5.049, 1.832, 18.447], [2.82, 4.172, 21.799], [2.869, 5.924, 23.753], [2.867, 2.427, 23.761], [9.486, 5.918, 22.286], [10.213, 8.473, 17.578], [4.06, 5.627, 16.531], [9.68, 5.914, 20.244], [9.482, 9.421, 22.29], [6.818, 0.664, 23.39], [4.96, 7.744, 18.245], [5.676, 5.918, 23.809], [4.236, 5.921, 22.281], [1.94, 6.517, 14.805], [0.098, 4.169, 22.001], [7.716, 2.778, 15.81], [9.374, 9.473, 20.233], [1.574, 4.172, 23.388], [4.232, 9.422, 22.288], [5.671, 9.417, 23.816], [2.819, 0.678, 21.806], [8.104, 7.529, 18.761], [6.162, 4.516, 15.945], [2.927, 9.709, 14.147], [6.722, 6.712, 15.505], [4.512, 9.258, 16.067], [0.312, 0.224, 17.231], [3.979, 10.243, 18.622], [0.356, 7.955, 12.023], [10.113, 6.148, 16.546], [8.438, 5.798, 13.189], [7.685, 10.03, 11.785], [2.205, 8.971, 12.696], [4.064, 8.161, 11.658], [4.305, 8.512, 13.805], [6.898, 2.037, 19.503], [6.379, 9.443, 19.997], [7.336, 9.046, 16.47], [5.644, 3.692, 17.92], [6.368, 7.63, 12.832], [9.585, 3.96, 16.223], [3.121, 5.194, 15.073]]}, "structure_after_r2SCAN": {"cell_angstrom": [10.5, 10.5, 29.0], "elements": "O O Si O O Si O O O O Si Si O Si O O Si Si Si O Si O O O Si Si O O O O Si Si O O O O Si O O O O O Si O Si Si O Si O O O O Si O O O O O O O O Si O Si Si Si O O Si O O O O O Hf O O O O O O Hf Hf Hf Hf O Hf Hf O O O O O O O Hf O Hf O O O O O O Hf O Hf Hf O O Hf O Hf O O O O O Hf Hf Hf O O Hf O O O Hf O O O Hf Hf O O Hf O O O O Hf Hf O O O Dy Ti O O Dy O Dy O O Dy O Dy O O O O O O Dy Ti", "tags": "100111001101111001110010100101000110100000010100001100010110011111110101211221212111122111112222212112211222112221221111111122221112212212112222111111111111111111111", "positions_angstrom": [[8.773, 7.978, 11.729], [4.109, 6.675, 7.31], [1.584, 4.051, 7.834], [1.58, 9.682, 15.41], [2.375, 6.722, 11.08], [1.762, 5.217, 10.962], [2.352, 7.379, 5.557], [8.678, 5.124, 7.451], [2.613, 4.238, 12.005], [8.998, 3.465, 9.539], [1.629, 8.667, 6.278], [7.696, 6.917, 12.155], [9.905, 9.939, 12.849], [1.574, 9.361, 9.225], [5.344, 10.389, 11.826], [1.655, 8.47, 7.904], [7.398, 9.168, 8.367], [9.284, 9.813, 14.285], [8.15, 2.959, 10.811], [2.579, 3.741, 15.576], [3.836, 0.393, 6.136], [2.869, 3.189, 7.366], [9.634, 8.331, 14.947], [0.127, 3.354, 7.67], [2.102, 3.262, 17.04], [7.943, 5.652, 6.087], [7.91, 9.407, 5.267], [0.453, 8.895, 10.184], [6.96, 10.434, 7.447], [3.228, 9.407, 9.781], [5.672, 6.67, 7.73], [6.789, 10.482, 5.826], [5.194, 10.15, 5.585], [1.663, 0.479, 8.913], [3.418, 0.83, 13.271], [5.534, 3.272, 6.492], [4.066, 9.158, 17.507], [0.074, 8.82, 5.79], [6.182, 8.06, 8.426], [6.534, 6.389, 6.399], [7.602, 4.289, 5.214], [2.514, 9.981, 5.884], [3.943, 3.288, 6.136], [3.722, 1.416, 10.442], [9.007, 8.393, 5.992], [4.365, 1.168, 11.957], [3.984, 0.674, 7.741], [2.973, 6.073, 6.304], [8.116, 2.613, 7.117], [3.692, 1.853, 5.382], [10.322, 4.36, 14.197], [1.704, 4.505, 9.485], [9.042, 3.619, 7.965], [3.614, 4.779, 5.482], [7.008, 1.477, 5.181], [4.523, 4.859, 13.794], [8.846, 6.849, 5.44], [0.274, 5.461, 11.749], [6.667, 3.566, 10.479], [8.65, 8.45, 7.591], [5.913, 5.393, 8.698], [3.277, 0.514, 9.189], [8.053, 1.445, 11.1], [9.662, 4.784, 12.829], [4.208, 4.186, 12.303], [6.179, 5.059, 10.251], [7.213, 6.133, 10.828], [4.842, 5.216, 11.194], [7.038, 2.917, 5.951], [7.7, 9.546, 9.815], [1.665, 5.462, 7.056], [4.841, 2.704, 12.332], [0.458, 6.111, 23.715], [6.856, 5.755, 19.914], [7.841, 0.381, 19.641], [8.098, 7.852, 21.707], [5.378, 0.857, 21.902], [9.574, 0.525, 15.312], [8.143, 2.601, 23.661], [1.233, 10.385, 19.022], [0.453, 2.611, 23.72], [3.274, 6.433, 18.394], [8.349, 7.404, 16.704], [6.09, 8.599, 14.791], [7.457, 4.259, 18.936], [0.451, 9.614, 23.722], [6.851, 4.352, 23.288], [6.259, 7.6, 19.76], [2.674, 8.169, 17.38], [8.859, 3.63, 12.092], [0.64, 2.608, 16.868], [3.025, 2.148, 17.744], [8.098, 4.35, 21.703], [8.143, 9.598, 23.667], [5.378, 4.357, 21.898], [1.6, 7.862, 23.293], [0.128, 0.859, 21.904], [10.159, 7.936, 19.392], [2.848, 7.868, 21.706], [5.85, 1.155, 16.781], [7.573, 10.056, 14.147], [8.098, 0.849, 21.708], [5.378, 7.86, 21.9], [7.78, 5.322, 17.163], [2.354, 1.286, 19.698], [0.126, 7.862, 21.906], [4.262, 2.608, 22.188], [6.849, 7.853, 23.291], [1.423, 6.683, 19.204], [4.343, 6.368, 20.022], [1.598, 0.862, 23.296], [8.148, 6.096, 23.662], [9.514, 2.606, 22.19], [4.138, 2.337, 20.109], [5.702, 2.605, 23.715], [2.894, 9.613, 23.666], [1.059, 2.725, 20.003], [9.482, 3.956, 18.676], [0.585, 4.636, 19.606], [0.93, 7.805, 16.01], [7.644, 0.886, 16.116], [8.701, 0.755, 17.822], [2.057, 4.585, 18.037], [5.098, 2.021, 18.366], [2.849, 4.36, 21.702], [2.899, 6.112, 23.657], [2.896, 2.615, 23.664], [9.516, 6.106, 22.189], [10.257, 8.641, 17.508], [4.07, 5.79, 16.446], [9.721, 6.099, 20.153], [9.512, 9.609, 22.193], [6.847, 0.852, 23.293], [4.984, 7.93, 18.175], [5.705, 6.106, 23.712], [4.266, 6.109, 22.184], [1.935, 6.66, 14.703], [0.128, 4.357, 21.904], [7.735, 2.94, 15.738], [9.406, 9.655, 20.144], [1.603, 4.36, 23.291], [4.261, 9.609, 22.191], [5.701, 9.605, 23.719], [2.849, 0.866, 21.709], [8.139, 7.706, 18.683], [6.19, 4.663, 15.844], [2.95, 9.756, 14.082], [6.727, 6.854, 15.444], [4.53, 9.432, 15.983], [0.358, 0.368, 17.125], [3.985, 10.417, 18.538], [0.4, 7.987, 12.011], [10.139, 6.287, 16.523], [8.472, 5.893, 13.176], [7.699, 10.045, 11.767], [2.249, 9.052, 12.604], [4.08, 8.195, 11.616], [4.293, 8.493, 13.774], [6.943, 2.222, 19.418], [6.416, 9.647, 19.893], [7.343, 9.186, 16.41], [5.666, 3.872, 17.83], [6.44, 7.761, 12.778], [9.601, 4.102, 16.187], [3.146, 5.357, 14.984]]}, "notes_on_the_results": {"known_limit": "Where our DFT code holds a lanthanide's 4f shell in the core, it uses pslibrary's PAW files with an added f projector. That projector was set by agreement with VASP, so a repeat in VASP isn't wholly independent. "}, "run_times": ["melt and quench of 2 cells with the learned potential PET-MAD, 64 runs (165 atoms): 1,990 to 5,839 s each on 4 vCPUs (AMD EPYC, Intel Xeon).", "r²SCAN relaxation in our DFT code, 128 runs (165 atoms): 114 to 1,464 s each on 16 vCPUs (AMD EPYC, Intel Xeon).", "HSE06 single point in our DFT code, 4 runs (165 atoms): 517 to 882 s each on 16 vCPUs (AMD EPYC)."]}